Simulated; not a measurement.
{"formula": "ScAl3N4", "space_group": "Cm", "property": "point defect", "of": {"defect": "O on N's site", "site": ["N", "2a", 0.5628, 0, 0.2479]}, "method": {"name": "HSE06 supercell at one k-point, with the atoms held where r²SCAN left them after a search in PBEsol, and corrected for its size", "program": "VASP 6.6.1, with our DFT code for the band gap and the permittivities, and pydefect 0.10.1 for the correction", "known_error": "Twenty donors' levels were 0.13 eV from measured ones on average, but the eight deeper than 0.1 eV were 0.3 off and the worst 1.2."}, "notes": ["Only the nearest neighbours are listed, so longer bonds may be left out.", "The remaining notes are on the crystal's structure and ground state.", "The gap in r²SCAN is typically 20 to 30% too narrow, by our tests."], "caution": "Some of these results are doubtful; see the notes after them.", "structure": {"cell": {"a": 11.564, "b": 3.205, "c": 5.596, "beta": 118.94}, "sites": [["Sc", "2a", 0, 0, 0], ["Al", "2a", 0.2402, 0, 0.8994], ["Al", "2a", 0.4946, 0, 0.4882], ["Al", "2a", 0.7479, 0, 0.4151], ["N", "2a", 0.052, 0, 0.6956], ["N", "2a", 0.3007, 0, 0.2941], ["N", "2a", 0.5628, 0, 0.2479], ["N", "2a", 0.7946, 0, 0.7943]], "relaxed_in": "r²SCAN", "starting_structure": "an ordered model of a disordered alloy, made by putting other elements into a structure from the Materials Project or the Crystallography Open Database and relaxing it with the learned potential PET-OMat"}, "values": {"host_band_gap_eV": 5.03, "stable_charges": [1, 0, -1], "further_charges_may_be_stable": true, "transition_levels": [{"charges": "+1/0", "above_valence_band_eV": 4.26, "below_conduction_band_eV": 0.77}, {"charges": "0/-1", "above_valence_band_eV": 4.74, "below_conduction_band_eV": 0.29}]}, "ground_state": {"method": "r²SCAN", "program": "our DFT code", "energy_above_hull_meV_per_atom": 157, "magnetic_order": "none"}, "notes_on_the_results": {"notes": ["Charges from +1 to −1 were calculated, in a supercell of 72 atoms whose images lie 9.6 Å apart. There, at one mean-value k-point, away from Γ, VASP relaxed twelve defect structures with PBEsol, and then, with r²SCAN, the best at each charge that the defect held. A relaxation stops, often at its first step in the second functional, once it is predicted to gain under 4 meV more in the first or 8 meV in the second, and that gain is counted. One that runs out of steps may have up to 50 meV left. The size correction (after Kumagai and Oba) uses a static permittivity of 9.0 to 10.9 by axis. Of three sites it is on the one that is lowest at a charge of +1, by 0.34 and 0.73 eV in PBEsol. Its other charges were started only there, and on another site its levels may differ. Of the four sites that N has, only three were calculated.", "VASP then ran HSE06 on four of the defect's structures and on the perfect cell, with the atoms held. Those are the states that were stable in r²SCAN or might become so, and the hybrid hasn't tested any other charge. The valence-band top is the perfect cell's highest level, moved by r²SCAN's step from its k-point to the true top, and the gap of 5.0 eV is HSE06's by our DFT code.", "As the Fermi level rises through the gap, the defect's charge goes from +1 to 0, then −1. (+1/0) lies 4.26 eV above the valence-band top and 0.77 eV below the conduction-band bottom. (0/−1) lies 4.74 eV above the valence-band top and 0.29 eV below the conduction-band bottom.", "Counting from the valence-band top, the study from r²SCAN's energies, in the same gap, has (+1/0) at 3.91 eV. That study's energy at a charge of 0 isn't plain r²SCAN's, whose self-interaction tends to spread a carrier. The trapped electron's energy is taken from its orbital, as calculated in the same structure without that carrier.", "At a charge of +1, it has 2 Al at 1.88 to 1.91 Å and 2 Sc at 2.06 Å, where N had 2 Al at 1.87 Å and 2 Sc at 2.01 Å. At a charge of 0, with one unpaired electron and 81% of the atoms' spin on two Sc, it has 2 Al at 1.82 to 1.86 Å and 2 Sc at 2.10 Å, where N had 2 Al at 1.87 Å and 2 Sc at 2.01 Å. At a charge of −1, it has 2 Al at 1.73 to 1.91 Å and 2 Sc at 2.01 Å, where N had 2 Al at 1.87 Å and 2 Sc at 2.01 Å, and lies 1.2 Å off the site.", "With self-interaction taken out, the study in r²SCAN traps an electron 1.11 eV from the conduction-band bottom, at a charge of 0. Methods can differ by half an eV or more on such a carrier, even on one structure.", "No starting structure put a second electron into the first one's distortion, so a state with two may lie lower than any here, which would deepen its level or add one.", "In the study in r²SCAN, the last electron at a charge of −1 is bound hardly more deeply, if at all, than one that traps itself in the perfect crystal, which gains 0.18 eV with its self-interaction avoided. So it may belong or pass to the host, and that charge may not be stable. HSE06 often makes so wide a gap too narrow, by a few tenths of an eV or, in the widest, by over 2 eV, so levels may lie further from one edge or both than is given, and one just inside the true gap may be missed."]}, "run_times": {"this_property": ["Our DFT code, r²SCAN single point (8 atoms, 96 k-points): 5 s on 4 vCPUs (AMD EPYC).", "Our DFT code, HSE06 single point with band energies (8 atoms, 72 k-points, bands at 6 k-points): 33 s on 16 vCPUs (AMD EPYC).", "Our DFT code, r²SCAN single point with band energies (8 atoms, 225 k-points, bands at 4 k-points): 9 s on 4 vCPUs (AMD EPYC).", "Our DFT code, r²SCAN DFPT Γ-point phonons, permittivity and Born charges with their ground state (8 atoms, 96 k-points, further k-points of its own for the field's response): 12 s on 16 vCPUs (AMD EPYC).", "pydefect, finite-size charge corrections, 16 runs: 2 to 3 s each on 4 vCPUs, summing to 38 s.", "Its runs, timed or not, include those on the perfect crystal, and the semilocal search for the defect's structures."]}}